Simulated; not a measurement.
{"formula": "YCoIrSi2", "space_group": "I-4m2", "property": "Mössbauer parameters", "of": {"nucleus": "193Ir"}, "method": {"name": "r²SCAN", "program": "dft", "known_error": "These runs use's own PAW data, which differ from the ground state's."}, "notes": ["Spin–orbit coupling is left out, which can move the gradients at and beside Ir. In our tests it moved some heavy elements' by next to nothing, and Bi's in Bi₂Se₃ by over half."], "values": {"sites": {"Ir": {"isomer_shift_mm_per_s": 0.53, "quadrupole_splitting_mm_per_s": -0.52, "Vzz_1e21_V_per_m2": -3.36, "asymmetry": 0, "Vzz_axis": "along c"}}}, "structure": {"cell": {"a": 3.956, "c": 9.908}, "sites": [["Y", "2a", 0, 0, 0], ["Co", "2c", 0, 0.5, 0.25], ["Ir", "2d", 0, 0.5, 0.75], ["Si", "4e", 0, 0, 0.3755]], "relaxed_in": "r²SCAN", "starting_structure": "a calculated one from the Open Quantum Materials Database"}, "ground_state": {"method": "r²SCAN", "program": "dft", "energy_above_hull_meV_per_atom": 0, "magnetic_order": "none"}, "notes_on_the_results": {"notes": ["The parameters are for atoms at rest. Velocities are for the γ ray of 73 keV. The splitting has the sign of eQVzz, for the ground level's tabulated quadrupole moment Q of +751 mb (Stone, IAEA, INDC(NDS)-0833, 2021).", "By Löwdin's projections in the DFT code, Ir's d orbitals hold 8.11 electrons, and dxy + dx²−y² − (dxz + dyz)/2 − dz² is −0.09, with z along the axis of Vzz. These counts move charge from anions to cations, so they compare only between sites with like neighbours, and to about 0.03 electron. A positive imbalance makes Vzz more positive, but uneven p orbitals, which aren't counted, often outweigh it.", "The isomer shift is against Ir metal, from the density at the nucleus by a straight line that is fitted to the measured shifts of 7 sites. So few sites make the known error itself unsure, and five of them are complex ions, which we calculated in salts of our own choice."]}, "run_times": {"this_property": ["r²SCAN single point with electric field gradients (5 atoms, 5,400 k-points): 69 s on 4 vCPUs (Intel Xeon).", "r²SCAN single point with electric field gradients on a coarser k-mesh as a check (5 atoms, 3,087 k-points): 31 s on 4 vCPUs (Intel Xeon).", "r²SCAN single point (5 atoms, 1,125 k-points): 12 s on 4 vCPUs (AMD EPYC).", "Together these used 7.5 vCPU-minutes."]}}